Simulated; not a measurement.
{"formula": "MgCuSi2As4", "space_group": "I-4", "property": "relaxed structure and formation energy", "method": {"name": "r²SCAN", "program": "dft", "known_error": "On compounds other than oxides and halides in our tests, it missed measured formation enthalpies by 0.06 eV per atom and volumes by 1.6% on average. Its competing phases and elements may have used any of our builds. Put on one zero, their energies agreed within 0.13 meV per atom in nine of ten, but about one magnetic run in fifty ended in another state."}, "notes": ["A learned potential took the relaxation's first steps, and DFT finished it. No distortion of lower symmetry was looked for, except any that an order of spins or orbitals brings, so the crystal may be unstable against one.", "The hull is built from a list of measured and predicted phases of these elements, in the same method. Most of those were relaxed by a learned potential and then loosely by DFT, which in a few left the potential's cell as it was.", "In our tests the cohesive energies of 22 transition metals missed by 0.4 eV per atom on average, and a compound carries its elements' errors in proportion.", "The states at the Fermi level are averaged over about 0.1 eV.", "A label such as Si1 counts that element's sites, in the structure's order.", "Our list of phases has no other structure of this formula, so none was compared."], "structure": {"cell": {"a": 5.755, "c": 10.575}, "sites": [["Mg", "2a", 0, 0, 0], ["Cu", "2c", 0, 0.5, 0.25], ["Si", "2b", 0, 0, 0.5], ["Si", "2d", 0, 0.5, 0.75], ["As", "8g", 0.2315, 0.2354, 0.6331]], "relaxed_in": "r²SCAN", "before_relaxation": {"source": "a calculated one from the Open Quantum Materials Database", "space_group": "I-4", "cell": {"a": 5.814, "c": 10.698}, "sites": [["Mg", "2a", 0, 0, 0], ["Cu", "2c", 0, 0.5, 0.25], ["Si", "2b", 0, 0, 0.5], ["Si", "2d", 0, 0.5, 0.75], ["As", "8g", 0.2324, 0.2353, 0.633]]}}, "values": {"formation_energy_eV_per_atom": -0.191, "energy_above_hull_meV_per_atom": 67, "cohesive_energy_eV_per_atom": 3.49, "band_gap_eV": 0.0, "states_at_fermi_level_per_eV_per_atom": 0.65, "unenhanced_sommerfeld_coefficient_mJ_per_K2_per_mol_of_atoms": 1.53, "density_g_per_cm3": 4.21, "volume_Å3_per_atom": 21.89, "magnetic_order": "none", "dimensions_of_bonding": 3, "is_polar": false, "nearest_neighbours_Å": {"Si–As": 2.36, "Cu–As": 2.4, "Mg–As": 2.59}, "neighbours": {"Mg": "4 As at 2.59 Å [MgAs₄ tetrahedron, angles 107 to 114°]", "Cu": "4 As at 2.40 Å [CuAs₄ tetrahedron, angles 105 to 118°]", "Si1": "4 As at 2.36 Å [SiAs₄ tetrahedron]", "Si2": "4 As at 2.37 Å [SiAs₄ tetrahedron, angles 106 to 117°]", "As": "2 Si at 2.36 and 2.37 Å, 1 Cu at 2.40 Å and 1 Mg at 2.59 Å"}, "shortest_distances_of_other_pairs_Å": {"Mg–Cu": 3.91, "Mg–Si": 3.91, "Cu–Si": 3.91, "Si–Si": 3.91}, "lowest_mixture_of_other_formulas": [{"formula": "MgSiAs2", "space_group": "I-42d", "share_of_atoms": 0.438, "formation_energy_eV_per_atom": -0.421, "structure_is_from": "the Materials Project"}, {"formula": "SiAs2", "space_group": "Pbam", "share_of_atoms": 0.328, "formation_energy_eV_per_atom": -0.113, "structure_is_from": "the Materials Project"}, {"formula": "Cu4Si", "space_group": "P2_13", "share_of_atoms": 0.156, "formation_energy_eV_per_atom": -0.081, "structure_is_from": "our own calculations"}, {"formula": "MgAs4", "space_group": "P4_12_12", "share_of_atoms": 0.078, "formation_energy_eV_per_atom": -0.305, "structure_is_from": "the Materials Project"}], "energy_above_that_mixture_meV_per_atom": 67}, "notes_on_the_results": {"notes": ["Through its 4 As, Mg shares corners with 4 Cu and 8 Si. Through its 4 As, Cu shares corners with 4 Mg and 8 Si. Through its 4 As, each Si shares corners with 4 Mg, 4 Cu and 4 Si (Si–As–Si 111°).", "The formation energy is relative to hcp Mg, fcc Cu, diamond Si and black As (not its usual form).", "No lower state came from starting with parallel or opposed spins."]}, "run_times": {"relaxation_and_ground_state": ["The learned potential PET-MAD, first guess at the structure, which DFT may not use (8 atoms): 17 s on 4 vCPUs (Intel Xeon).", "r²SCAN single point, 6 runs (8 atoms): from 7 s (4×4×4 k-mesh, spin-polarised) to 18 s (6×6×6 k-mesh, spin-polarised, light settings) on 4 vCPUs, summing to 71 s.", "r²SCAN single point, 2 runs (16 atoms, spin-polarised, light settings): 9 s (100 k-points) and 23 s (108 k-points) on 16 vCPUs.", "r²SCAN relaxation (8 atoms, 245 k-points, 5 steps): 11 s on 16 vCPUs (Intel Xeon).", "r²SCAN single point with band energies (8 atoms, 245 k-points, bands at 168 k-points): 9 s on 16 vCPUs (AMD EPYC).", "Together these used 20 vCPU-minutes."]}}